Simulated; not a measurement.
{"material": "amorphous Al₅₉Ti₂₉Hf₁₂ oxide", "nominal_atomic_percent": {"Al": 21.81, "Hf": 4.44, "O": 63.03, "Ti": 10.72}, "how_its_cells_were_made": "The learned potential PET-MAD-S 1.6 cooled 6 melts of about 101 atoms (starting temperature 3000 to 3500 K) at 66 to 77 K/ps, with its pressure corrected to DFT's, to 45% of their starting temperature, and then to 300 K in a few ps. VASP, in r²SCAN+rVV10 without spin, then relaxed each glass's atoms and volume at 0 K. Springs kept the hot anions from pairing. So fast a quench leaves more disorder than a real glass has, and the composition may really crystallise or unmix.", "cell": "Number 1 of 6. One cell's values scatter about the glass's.", "atoms_in_the_cell": {"Al": 22, "Hf": 4, "O": 63, "Ti": 11}, "structure": {"method": "A learned potential's quench, last relaxed in r²SCAN+rVV10 by our DFT code.", "cubic_cell_side_angstrom": 10.286, "positions_angstrom": {"Al": [[4.12, 5.3, 1.06], [3.94, 6.93, 3.58], [9.05, 2.09, 2.11], [2.96, 7.48, 9.21], [6.54, 8.86, 2.9], [6.97, 6.29, 7.73], [7.27, 1.82, 9.77], [9.82, 8.7, 3.08], [4.53, 9.29, 1.09], [1.11, 7.17, 4.99], [1.34, 4.87, 8.65], [7.27, 9.3, 7.95], [3.22, 5.57, 6.51], [5.94, 7.28, 10.06], [4.21, 0.44, 3.87], [0.54, 4.2, 5.69], [0.51, 9.62, 10.26], [1.77, 0.85, 1.89], [7.89, 9.69, 0.67], [9.17, 7.2, 9.45], [5.7, 4.19, 9.17], [7.17, 4.9, 1.43]], "Hf": [[8.3, 5.9, 4.78], [0.85, 1.38, 4.72], [8.11, 3.29, 6.83], [0.92, 1.89, 8.6]], "O": [[10.26, 5.83, 9.17], [4.01, 4.0, 6.43], [9.78, 10.1, 4.52], [6.38, 8.66, 0.99], [2.12, 7.13, 3.58], [6.12, 3.05, 7.86], [7.0, 6.81, 6.09], [0.28, 10.16, 8.52], [7.91, 4.91, 8.19], [7.98, 1.77, 3.53], [1.47, 0.79, 6.58], [9.98, 4.81, 3.98], [8.25, 9.2, 2.47], [9.26, 8.73, 0.07], [5.53, 5.91, 8.66], [1.41, 8.65, 5.88], [4.28, 3.95, 10.23], [7.34, 0.05, 9.28], [4.11, 1.02, 6.87], [1.73, 3.27, 4.6], [4.47, 8.2, 9.88], [2.48, 0.66, 3.66], [7.38, 7.64, 8.86], [8.41, 5.9, 0.35], [5.51, 1.57, 10.16], [9.66, 2.41, 5.74], [3.03, 8.71, 7.87], [9.66, 7.83, 7.76], [1.6, 5.69, 5.77], [1.65, 8.29, 10.13], [6.95, 1.75, 5.9], [7.95, 5.79, 2.83], [6.83, 9.44, 4.66], [5.28, 10.13, 2.61], [2.68, 5.97, 8.18], [3.82, 5.19, 2.84], [9.27, 4.93, 6.25], [2.83, 1.97, 8.95], [3.67, 8.08, 2.13], [6.27, 3.71, 2.44], [0.05, 7.12, 2.03], [1.28, 4.71, 1.98], [7.08, 3.69, 10.23], [0.9, 9.41, 2.02], [8.42, 9.94, 6.76], [0.6, 3.61, 9.76], [9.01, 3.75, 1.45], [7.04, 4.18, 5.13], [0.86, 1.04, 0.28], [2.89, 2.54, 1.84], [4.13, 6.73, 5.48], [3.29, 0.27, 0.92], [9.69, 7.49, 4.52], [4.11, 9.38, 5.07], [1.12, 3.66, 7.35], [8.77, 2.49, 8.68], [2.79, 6.29, 0.46], [5.76, 5.97, 0.96], [5.7, 7.48, 3.66], [5.8, 8.87, 7.14], [4.87, 2.04, 4.42], [8.2, 1.17, 0.92], [0.35, 1.75, 2.73]], "Ti": [[2.96, 9.81, 6.58], [4.95, 2.47, 6.43], [5.52, 8.1, 5.56], [6.51, 2.87, 3.93], [3.84, 1.98, 0.15], [8.03, 0.44, 5.05], [9.84, 5.33, 2.27], [2.44, 3.85, 2.98], [1.89, 7.55, 1.64], [10.22, 9.26, 6.96], [9.08, 4.29, 9.71]]}}, "density": {"method": "The volume that VASP's r²SCAN+rVV10 gave after the learned potential's quench.", "known_error": "It was 4% from the measured density (root mean square) in 45 oxide glasses and dense films.", "g_per_cm3": 4.34}, "thermal_conductivity": {"method": "Calculated by the harmonic theory of Allen and Feldman, in r²SCAN+rVV10 without spin, by our plane-wave PAW DFT code. That relaxed the cell's atoms again at its volume, to 0.003 eV/Å, and found its force constants by perturbation theory, at 500 eV and Γ. They were interpolated to 4×4×4 wavevectors, with the long-ranged forces of the Born charges. A mode's diffusivity sums its couplings to the others by the heat flux, and we gave that sum's delta function a Gaussian's standard deviation of 1.4 meV, which is four spacings of the lower half of the modes. The modes have Bose–Einstein statistics, and the structure is frozen at every temperature. Anharmonicity, the long free paths of sound waves, any electrons' heat and a film's interfaces are left out.", "known_error": "It usually reads low, and it failed its check on films. For about 55 bulk oxide glasses at room temperature, it gave a median 0.8 of the measured value, and 0.65 to 1.1 for eight in ten. About a quarter of those were measured as diffusivities, which we multiplied by our own heat capacities. For 19 oxide and nitride films the median was 0.8 too, but that range was 0.5 to 1.6, and it predicted the changes between one laboratory's films no better than assuming none. In–Zn and In–Ga–Zn oxides read 0.45 to 0.75, and no oxide of Hf or Zr could be checked. Other temperatures are nearly unchecked, and the cold values can be much lower still, as Si₃N₄'s was at 100 K.", "at_300_k_w_per_m_k": 1.23, "along_x_y_and_z_at_300_k_w_per_m_k": [1.24, 1.21, 1.23], "by_temperature_w_per_m_k": {"100 K": 0.473, "150 K": 0.744, "200 K": 0.955, "250 K": 1.11, "300 K": 1.23, "400 K": 1.38, "500 K": 1.46, "600 K": 1.51}}, "dielectric_response": {"method": "Perturbation theory in r²SCAN+rVV10 by our DFT code, on a shifted 2×2×2 mesh, with the ions' part from the harmonic modes at Γ. One soft mode can dominate that part in a cell.", "known_error": "These weren't themselves checked against measurements. In 356 oxide cells both constants were a median 2% above those of a method in VASP, whose static constant erred by about 25% against measured oxides. That one was 1.6 to 1.8 times too high for five of nine films with much La or Zr, and only 0.4 to 0.6 of the four highest measured constants, those of Nb₂O₅, SrTa₂O₆, LaLuO₃ and a bismuth borate.", "electronic_dielectric_constant": 3.8, "static_dielectric_constant": 13.3, "mean_born_charges_e": {"Al": 3.06, "Hf": 4.86, "O": -2.14, "Ti": 4.35}}, "run_times": ["r²SCAN+rVV10 relaxation, perturbation theory with a field and Allen–Feldman sums in our DFT code (100 atoms): 390 s on 16 vCPUs (AMD EPYC)."]}